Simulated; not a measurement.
{"formula": "C12H12N2O2", "space_group": "C2/c", "property": "electric field gradients and quadrupole couplings", "method": {"name": "r²SCAN+rVV10", "program": "dft", "known_error": "In our tests on 74 crystals, 83 quadrupole couplings of various elements lay typically 10% from the measured ones, and within 25% four times in five, though small ones can be far off."}, "notes": ["The gradients are for atoms at rest. Vzz is the tensor's principal value of largest size. A coupling is the size of eQVzz/h, for the isotope's tabulated quadrupole moment Q (Stone, IAEA, INDC(NDS)-0833, 2021). A site's number counts its element's sites in the structure's order.", "Our tests had no ²H, and no ¹⁴N in a molecule. Where water or a CH₃, NH₃ or NH₄ group turns, a measured coupling is an average, and can be far smaller.", "The remaining notes are on the crystal's structure and ground state.", "In a crystal of molecules, the gap in r²SCAN+rVV10 was typically 35 to 45% narrower than by G₀W₀ in our tests."], "structure": {"cell": {"a": 10.766, "b": 8.996, "c": 10.351, "beta": 105.93}, "sites": [["C", "8f", 0.033, 0.159, 0.3222], ["C", "8f", 0.0731, 0.2844, 0.5298], ["C", "8f", 0.1143, 0.0454, 0.3844], ["C", "8f", 0.1572, 0.1742, 0.5916], ["C", "8f", 0.1786, 0.0492, 0.5209], ["C", "8f", 0.2303, 0.4288, 0.9131], ["H", "8f", 0.0538, 0.3851, 0.5788], ["H", "8f", 0.1306, 0.0454, 0.8222], ["H", "8f", 0.1534, 0.4738, 0.8305], ["H", "8f", 0.2112, 0.1885, 0.6958], ["H", "8f", 0.1879, 0.3763, 0.986], ["H", "8f", 0.219, 0.1572, 0.1276], ["O", "8f", 0.0765, 0.3749, 0.1568], ["N", "8f", 0.0084, 0.2756, 0.3972]], "relaxed_in": "r²SCAN+rVV10", "starting_structure": "a measured one from the Crystallography Open Database"}, "values": {"sites": {"C1": {"Vzz_1e21_V_per_m2": -1.99, "asymmetry": 0.47}, "C2": {"Vzz_1e21_V_per_m2": -3.02, "asymmetry": 0.12}, "C3": {"Vzz_1e21_V_per_m2": 2.6, "asymmetry": 0.25}, "C4": {"Vzz_1e21_V_per_m2": 2.91, "asymmetry": 0.09}, "C5": {"Vzz_1e21_V_per_m2": 3.14, "asymmetry": 0.13}, "C6": {"Vzz_1e21_V_per_m2": 1.11, "asymmetry": 0.73}, "H1": {"Vzz_1e21_V_per_m2": 2.64, "asymmetry": 0.1, "isotope": "2H", "quadrupole_coupling_size_MHz": 0.183, "highest_NQR_line_MHz": 0.142}, "H2": {"Vzz_1e21_V_per_m2": 2.88, "asymmetry": 0.07, "isotope": "2H", "quadrupole_coupling_size_MHz": 0.199, "highest_NQR_line_MHz": 0.153}, "H3": {"Vzz_1e21_V_per_m2": 2.66, "asymmetry": 0.04, "isotope": "2H", "quadrupole_coupling_size_MHz": 0.184, "highest_NQR_line_MHz": 0.139}, "H4": {"Vzz_1e21_V_per_m2": 2.8, "asymmetry": 0.05, "isotope": "2H", "quadrupole_coupling_size_MHz": 0.194, "highest_NQR_line_MHz": 0.148}, "H5": {"Vzz_1e21_V_per_m2": 2.73, "asymmetry": 0.05, "isotope": "2H", "quadrupole_coupling_size_MHz": 0.188, "highest_NQR_line_MHz": 0.144}, "H6": {"Vzz_1e21_V_per_m2": 2.74, "asymmetry": 0.04, "isotope": "2H", "quadrupole_coupling_size_MHz": 0.189, "highest_NQR_line_MHz": 0.144}, "O": {"Vzz_1e21_V_per_m2": 25.5, "asymmetry": 0.5, "isotope": "17O", "quadrupole_coupling_size_MHz": 15.8, "highest_NQR_line_MHz": 4.53}, "N": {"Vzz_1e21_V_per_m2": 3.38, "asymmetry": 0.31, "Vzz_axis": "towards a neighbouring O", "isotope": "14N", "quadrupole_coupling_size_MHz": 1.67, "highest_NQR_line_MHz": 1.38}}}, "ground_state": {"method": "r²SCAN+rVV10", "program": "dft", "energy_above_hull_meV_per_atom": 303, "magnetic_order": "none"}, "notes_on_the_results": {"notes": ["By Löwdin's projections, N's p orbital along the axis of Vzz holds 1.03 electrons, and the two across it 1.26 each on average. These counts move charge from anions to cations, so they compare only between sites with like neighbours, and to about 0.03 electron. In our tests such counts followed large changes of a gradient, but not always those of about 10%.", "The remaining notes are on the crystal's structure and ground state.", "Its volume ends 6% smaller than in the measured structure from which it began. The calculation leaves out thermal and zero-point expansion."]}, "run_times": {"this_property": ["r²SCAN+rVV10 single point with electric field gradients (56 atoms, 96 k-points): 20 s on 16 vCPUs (Intel Xeon).", "r²SCAN+rVV10 single point (56 atoms, 96 k-points): 31 s on 16 vCPUs (Intel Xeon).", "Together these used 14 vCPU-minutes."]}}